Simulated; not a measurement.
{"film": "amorphous In–Zn oxide (In:Zn = 5:1)", "defect": "one added H", "method": "Plane-wave PAW DFT in VASP 6.6.1, with the potentials In_d, Ga_d_GW, Zn, O and H, at 450 eV, in a periodic amorphous cell of about 72 metal atoms, made self-consistent at the one k-point (¼, ¼, ¼). Each run begins with a rough one in PBEsol, which in a charged cell gives a BRMIX warning, as it starts from neutral atoms. Every run is a single point at a structure that r²SCAN relaxed in our DFT code, in a cell that a learned potential had quenched. A defect's structure is a minimum from a search about one site. It needn't be the lowest there, nor its charge the stable one. The cell has one defect for about 100 O, and a uniform background cancels any charge. Its O are matched to the perfect film's by the least movement, which also names any vacant site, and a distance from the defect is from the nearest of that site and its H. r²SCAN and LAK are meta-GGAs, and HSE06 is a screened hybrid. A quadrupole coupling, as NMR sees it, is C_Q = eQV_zz/h, where V_zz is the largest principal value in size of the electric field gradient at the nucleus, with the atoms at rest and no spin. η is that tensor's asymmetry, from 0 to 1, and near 1 the sign of C_Q means little. Q is 2.85783 for ²H, −25.58 for ¹⁷O, 772 for ¹¹⁵In, 107 for ⁷¹Ga and 122 for ⁶⁷Zn, in mb (Pyykkö, Mol. Phys. 116, 1328, 2018), the last good to 8%. The cores are frozen, so their polarisation is left out. The atoms described are any H, any hydroxyl's O, the nearest metal to any H on metal and, where electrons are trapped, the nearby metal or pair of metals whose spheres gain most s electrons in r²SCAN. Beside an H, those must also match the metals that hold the electrons in our DFT code. If that leaves no O or no metal, the most changed one is added, which is that within 4 Å whose 1s level the defect moves most, up or down. In, Ga and Zn count as bonded to O within 2.65, 2.35 and 2.5 Å, and to H within 2.45, 2.2 and 2.25, and H to O within 1.3.", "film's_making": "The film is modelled by 7 cubic, periodic and stoichiometric cells of 174 atoms, with no surface and no hydrogen of their own. A learned potential cooled each from a melt, at 30 K/ps from 1,900 to 700 K, at no pressure. Most compositions were cooled more slowly, but those like this one then tend to crystallise. 1 more of this film's cells was dropped for beginning to crystallise. r²SCAN relaxed the cells to zero pressure, though a cube keeps a shear stress of about 1 GPa, and aged them: it put a vacancy (neutral, and +2) or a proton at each O, or a hydride beside each metal atom, relaxed, undid that and relaxed again, and kept any form that was over 0.04 eV lower with no O–O or metal–metal bond. A wider search can still find lower ones. A sputtered or ALD film isn't made so, and its structure may differ.", "known_errors": "Against PySCF's r²SCAN with all electrons in 11 small molecules, the gradients at In, Ga and Zn were on average 10 to 12% too small with the usual potentials, and 2 to 4% with semicore ones, which free the next s and p shells. With either they were about 4% too small at O, and 3% too large at H. In four cells of amorphous InGaZnO₄, semicore potentials raised In's by 10%, Ga's by 9% and Zn's by 4%. No value here is corrected for that. In five defects' cells with the usual potentials, a cutoff of 600 eV or four k-points moved an element's in r²SCAN by under 1% on average. No larger cell was tried, and no second code has repeated a film.", "lab_check": "Against seven measured couplings of Zn, Ga and O in crystalline oxides and hydroxides, r²SCAN's median miss was 20%, which misses our bar of 15%, LAK's 20% and HSE06's 18%. r²SCAN's were 20 to 26% too small at three Ga, 43% at the one Zn, and up to 17% too large at three O. With semicore potentials, which we tried afterwards, its median miss was 18%. We found none at In or H, or in a film.", "series": "Quadrupole couplings: added H atoms in amorphous In–Zn oxide (In:Zn = 5:1)", "cell": {"name": "cell 6, site 133, from a search of the whole cell", "atoms_with_no_defect": "In60 Zn12 O102", "side_Å": 13.24, "film's_density_g/cm³": 6.63}, "charge": "−1", "hydrogen_is": "a hydroxyl", "atoms_within_4_Å_of_the_defect_or_described_below,_by_their_numbers_in_this_cell,_xyz_in_Å": "H 174: 0.00 0.00 0.00; O 168: 0.15 -0.65 0.76; O 116: -0.12 0.81 -1.40; Zn 63: 2.18 -0.46 1.23; In 12: -0.91 -0.79 -2.40; O 73: 2.69 0.66 -0.35; In 21: -1.08 -0.68 2.58; In 31: 0.37 -2.89 0.40; O 133: 2.30 -2.07 0.04; O 122: -2.73 -0.54 -1.38; In 47: 1.73 1.79 -1.87; O 163: 0.23 3.12 -0.07; O 151: -1.47 1.44 2.43; In 18: -1.23 2.57 -1.58; O 96: 1.13 -1.28 -2.87; Zn 68: -0.55 2.97 1.63; O 109: -3.02 -0.93 1.46; In 16: 3.12 -1.02 -1.73; In 26: -3.29 1.16 1.32; O 87: -1.65 -3.39 0.20; O 111: -2.98 2.62 -0.21; Zn 67: 0.59 -2.84 3.48", "about_this_form": ["Unlike most, this form came from a search of the whole cell, and its H lies within 3.5 Å of the site.", "In r²SCAN this form's highest filled level lies over the conduction edge or within 0.3 eV of it, so in a larger cell the band may take its electrons.", "Its H is bonded as at charge +1, and metals nearby trap the two further electrons. Except in Ga-rich films with no In, such forms nearly always lie over their site's form at +1 in HSE06, even with the Fermi level at the conduction edge.", "The film doesn't go back once this defect is undone, so its changes include a lasting rearrangement."], "nuclei": [{"nucleus": "²H of atom 174", "is": "a hydroxyl's H", "neighbours_(and_how_many_O_each_metal_has)": "nearest O at 1.016 and 1.62 Å; its O has Zn at 2.09 Å (4 O), In at 2.19 Å (5 O), In at 2.28 Å (5 O)", "C_Q_MHz": {"r²SCAN": 0.166, "LAK": 0.163, "HSE06": 0.166}, "η": {"r²SCAN": 0.03, "LAK": 0.03, "HSE06": 0.03}}, {"nucleus": "¹⁷O of atom 168", "is": "a hydroxyl's O", "neighbours_(and_how_many_O_each_metal_has)": "Zn at 2.09 Å (4 O), In at 2.19 Å (5 O), In at 2.28 Å (5 O); H at 1.016 Å", "from_the_defect_Å": 1.02, "in_the_perfect_film": "Zn at 2.05 Å (4 O), In at 2.06 Å (5 O), Zn at 2.12 Å (5 O), In at 2.18 Å (5 O)", "moved_from_there_Å": 1.53, "in_the_perfect_film_in_r²SCAN": {"C_Q_MHz": -1.73, "η": 0.12}, "C_Q_MHz": {"r²SCAN": -4.1, "LAK": -4.26, "HSE06": -4.07}, "η": {"r²SCAN": 0.34, "LAK": 0.37, "HSE06": 0.37}}, {"nucleus": "¹¹⁵In of atom 21", "is": "a metal with a share of the trapped electrons", "neighbours": "O at 2.15, 2.19, 2.25, 2.29 and 2.37 Å; nearest metal Zn at 2.88 Å", "from_the_defect_Å": 2.88, "in_the_perfect_film": "O at 2.02, 2.06, 2.15, 2.21 and 2.23 Å; nearest metal In at 3.10 Å", "moved_from_there_Å": 0.34, "s_electrons_gained_in_r²SCAN": 0.09, "in_the_perfect_film_in_r²SCAN": {"C_Q_MHz": 165, "η": 0.84}, "C_Q_MHz": {"r²SCAN": -160, "LAK": -180, "HSE06": -183}, "η": {"r²SCAN": 0.5, "LAK": 0.44, "HSE06": 0.46}}, {"nucleus": "⁶⁷Zn of atom 67", "is": "a metal with a share of the trapped electrons", "neighbours": "O at 1.94, 1.97 and 2.01 Å; nearest metal In at 2.88 Å", "from_the_defect_Å": 4.53, "in_the_perfect_film": "O at 1.94, 1.97, 1.99 and 2.05 Å; nearest metal Zn at 3.01 Å", "moved_from_there_Å": 0.24, "s_electrons_gained_in_r²SCAN": 0.05, "in_the_perfect_film_in_r²SCAN": {"C_Q_MHz": -20.8, "η": 0.44}, "C_Q_MHz": {"r²SCAN": 23.1, "LAK": -22.5, "HSE06": -23.3}, "η": {"r²SCAN": 0.99, "LAK": 0.97, "HSE06": 0.9}}], "other_atoms_within_4_Å": {"columns": "the atom (and its neighbours), its distance from the defect in Å, C_Q in MHz in the perfect film in r²SCAN, the same here in r²SCAN, LAK and HSE06, and η here in r²SCAN", "rows": ["O 116 (In3) 1.62 3.66 2.14 1.91 2.40 0.45", "Zn 63 (4 O, was 5 O) 2.55 -24.4 -21.6 -22.0 -22.5 0.42", "In 12 (5 O) 2.68 327 320 317 337 0.30", "O 73 (In3Zn) 2.79 3.03 3.12 2.92 3.27 0.60", "In 31 (5 O) 2.94 211 -215 -213 -224 0.09", "O 133 (In3Zn) 3.09 -1.61 -1.73 -1.60 -1.88 0.15", "O 122 (In3, was In4) 3.11 -1.29 3.27 2.97 3.48 0.19", "In 47 (5 O, was 6 O) 3.11 243 -262 -261 -275 0.79", "O 163 (InZn2, was In2Zn2) 3.13 3.31 3.72 3.45 3.92 0.24", "O 151 (In3Zn, was In2Zn) 3.18 4.67 3.12 2.87 3.31 0.03", "In 18 (6 O) 3.26 -231 -214 -213 -225 0.83", "O 96 (In4) 3.34 1.54 1.68 1.61 1.78 0.74", "Zn 68 (4 O) 3.43 -18.3 -24.2 -24.5 -25.5 0.19", "O 109 (In4) 3.48 2.27 -2.34 -2.25 -2.54 0.72", "In 16 (6 O) 3.71 235 230 228 240 0.27", "In 26 (5 O) 3.74 249 232 230 244 0.66", "O 87 (In4) 3.78 -3.34 -2.95 -2.71 -3.10 0.70", "O 111 (In4) 3.97 3.86 2.96 2.78 3.13 0.50"]}, "run_times": ["r²SCAN ground state, with core levels and field gradients, in VASP, 2 runs (174 to 175 atoms): 717 to 738 s each on 16 vCPUs (AMD EPYC).", "LAK ground state, with core levels and field gradients, in VASP (175 atoms): 620 s on 16 vCPUs (Intel Xeon).", "HSE06 ground state, with core levels and field gradients, in VASP (175 atoms): 2,545 s on 16 vCPUs (Intel Xeon)."]}